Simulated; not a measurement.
{"formula": "V3CoN", "space_group": "Cmcm", "property": "magnetic moments under pressure", "method": {"name": "r²SCAN, from cells of slightly less and more volume with the shape and atoms relaxed, at 0 K", "program": "dft", "known_error": "In our tests of r²SCAN on three strongly magnetic metals, the net moment's fall with pressure was within 12% of the measured one in two of them, but three times too small in YFe₂, and in 29 crystals whose d ln m/d ln V was 1 or more, another meta-GGA found no magnetic order in half, and typically differed by a factor of two in the rest."}, "notes": ["The remaining notes are on the crystal's structure and ground state.", "r²SCAN can give a metal moments that are too large, or that the real one lacks, and can choose the wrong order."], "structure": {"cell": {"a": 2.867, "b": 10.003, "c": 7.713}, "sites": [["V", "4c", 0, 0.0462, 0.25], ["V", "8f", 0, 0.3675, 0.0477], ["Co", "4c", 0, 0.7438, 0.25], ["N", "4a", 0, 0, 0]], "relaxed_in": "r²SCAN", "starting_structure": "a calculated one from the Open Quantum Materials Database"}, "values": {"log_moment_slope_with_log_volume": 2.11, "hydrostatic_bulk_modulus_GPa": 237}, "ground_state": {"method": "r²SCAN", "program": "dft", "energy_above_hull_meV_per_atom": 74, "magnetic_order": "antiferromagnetic"}, "notes_on_the_results": {"notes": ["With 2% less and more volume (steps of 0.02 in ln V), and the shape and atoms relaxed, in the same magnetic order, the pressure changes by +4.95 and −4.54 GPa, which is a bulk modulus of 237 GPa. Each 1% of volume changes a by 0.32%, b by 0.41% and c by 0.27%.", "The integral of the spin density's size, which is 0.48 μB per atom, changes by −4.28% when squeezed and by +4.15% when stretched, so d ln m/d ln V is 2.11."]}, "run_times": {"this_property": ["r²SCAN relaxation in a fixed cell, 6 runs (20 atoms, 400 k-points, spin-polarised): from 62 s (3 steps) to 1.9 min (4 steps) on 16 vCPUs (Intel Xeon), summing to 8.9 min."]}}